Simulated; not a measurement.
{"formula": "Na2Ca3PaTe6", "space_group": "C2/m", "property": "Bader charges", "method": {"name": "r²SCAN+rVV10, with Bader's analysis of the density", "program": "our DFT code", "known_error": "In our tests on over 100 crystals, our DFT code's and VASP's mean charges of an element differed by 0.01 e in the median, and by about 0.3 e at most, in perchlorates, where our DFT code's match a calculation with all the electrons."}, "notes": ["A Bader charge is not an oxidation state: in a salt it's usually smaller, and in an alloy it also counts how the atoms share the space.", "Our own script averages the atoms' charges, and gives any maximum of the density on a bond between two like atoms of a non-metal or metalloid to those atoms.", "The values leave out spin–orbit coupling.", "The remaining notes are on the crystal's structure and ground state.", "Few compounds of Pa have been made, so a missing competing phase is likelier than usual.", "A partly filled 5f shell has several states in r²SCAN, and a calculation can end in one that is up to 0.1 eV per atom above the lowest, with another gap and another ranking of the magnetic orders.", "With moments on an open 5f shell, the gap in r²SCAN+rVV10 was typically one to two thirds of HSE06's in our tests, both without spin–orbit coupling, which may narrow them.", "With spin–orbit coupling a gap in r²SCAN+rVV10 is usually too narrow, so it needn't be nearer the real one than the gap without.", "r²SCAN+rVV10 can choose the wrong magnetic order, or give one to a crystal that really has none."], "caution": "The crystal's structure or ground state is in some doubt; see the notes after the results.", "structure": {"cell": {"a": 7.787, "b": 13.471, "c": 7.733, "beta": 109.62}, "sites": [["Na", "4g", 0, 0.1662, 0], ["Ca", "2c", 0, 0, 0.5], ["Ca", "4h", 0, 0.3314, 0.5], ["Pa", "2b", 0, 0.5, 0], ["Te", "4i", 0.2599, 0, 0.2467], ["Te", "8j", 0.2449, 0.3382, 0.25]], "relaxed_in": "r²SCAN+rVV10", "starting_structure": "a calculated one from the Alexandria database"}, "values": {"mean_charges_e": {"Na": 0.85, "Ca": 1.47, "Pa": 1.95, "Te": -1.35}, "mean_basin_volumes_Å3": {"Na": 9.9, "Ca": 14.8, "Pa": 23.5, "Te": 49.1}}, "ground_state": {"method": "r²SCAN+rVV10", "program": "our DFT code", "energy_above_hull_meV_per_atom": 9, "magnetic_order": "antiferromagnetic"}, "notes_on_the_results": {"notes": ["The remaining notes are on the crystal's structure and ground state.", "The ground state's moments on protactinium are the spins alone, without the orbital moments that spin–orbit coupling brings. The real moments on protactinium, and their order, may be quite different, or they may vanish.", "The spins lie 7.7 Å or more apart and hardly couple, so they would be paramagnetic at all but the lowest temperatures.", "The ground state's band edges weren't searched for again with spin–orbit coupling, so its gap with that may be too wide."]}, "run_times": {"this_property": ["Our DFT code, r²SCAN+rVV10 single point with Bader charges (24 atoms, 60 k-points, spin-polarised): 3.9 min on 16 vCPUs (Intel Xeon)."]}}